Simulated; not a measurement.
{"formula": "SrTiGe2O7", "space_group": "C2", "property": "electric field gradients and quadrupole couplings", "method": {"name": "r²SCAN", "program": "dft", "known_error": "In our tests on 74 crystals, 83 quadrupole couplings of various elements lay typically 10% from the measured ones, and within 25% four times in five, though small ones can be far off."}, "notes": ["The gradients are for atoms at rest. Vzz is the tensor's principal value of largest size. A coupling is the size of eQVzz/h, for the isotope's tabulated quadrupole moment Q (Stone, IAEA, INDC(NDS)-0833, 2021). A site's number counts its element's sites in the structure's order.", "The remaining notes are on the crystal's structure and ground state.", "In a wide-gap oxide of Ti, V, Nb, Ta, Mo or W, the gap in r²SCAN is typically 0 to 15% below the measured edge of absorption, by our tests."], "caution": "Some of these results are doubtful; see the notes after them.", "structure": {"cell": {"a": 7.033, "b": 8.495, "c": 4.776, "beta": 98.83}, "sites": [["Sr", "2a", 0, 0, 0], ["Ti", "2a", 0, 0.5842, 0], ["Ge", "4c", 0.2214, 0.2637, 0.4328], ["O", "2b", 0, 0.1758, 0.5], ["O", "4c", 0.1222, 0.7705, 0.2539], ["O", "4c", 0.166, 0.4348, 0.2293], ["O", "4c", 0.2027, 0.6168, 0.7837]], "relaxed_in": "r²SCAN", "starting_structure": "a calculated one from the Alexandria database"}, "values": {"sites": {"Sr": {"Vzz_1e21_V_per_m2": -11.3, "asymmetry": 0.92, "isotope": "87Sr", "quadrupole_coupling_size_MHz": 83.5, "highest_NQR_line_MHz": 12.9}, "Ti": {"Vzz_1e21_V_per_m2": -5.54, "asymmetry": 0.15, "Vzz_axis": "towards a neighbouring O", "isotope": "49Ti", "quadrupole_coupling_size_MHz": 33.1, "highest_NQR_line_MHz": 7.08}, "Ge": {"Vzz_1e21_V_per_m2": -7.79, "asymmetry": 0.77, "isotope": "73Ge", "quadrupole_coupling_size_MHz": 36.9, "highest_NQR_line_MHz": 5.85}, "O1": {"Vzz_1e21_V_per_m2": 10.0, "asymmetry": 0.56, "isotope": "17O", "quadrupole_coupling_size_MHz": 6.2, "highest_NQR_line_MHz": 1.76}, "O2": {"Vzz_1e21_V_per_m2": 11.1, "asymmetry": 0.38, "isotope": "17O", "quadrupole_coupling_size_MHz": 6.85, "highest_NQR_line_MHz": 2.0}, "O3": {"Vzz_1e21_V_per_m2": 10.3, "asymmetry": 0.16, "isotope": "17O", "quadrupole_coupling_size_MHz": 6.41, "highest_NQR_line_MHz": 1.91}, "O4": {"Vzz_1e21_V_per_m2": 8.8, "asymmetry": 0.2, "isotope": "17O", "quadrupole_coupling_size_MHz": 5.45, "highest_NQR_line_MHz": 1.62}}}, "ground_state": {"method": "r²SCAN", "program": "dft", "energy_above_hull_meV_per_atom": 56, "magnetic_order": "none"}, "notes_on_the_results": {"notes": ["Where the asymmetry is near 1, Vzz's sign and axis say little."]}, "run_times": {"this_property": ["r²SCAN single point with electric field gradients (11 atoms, 288 k-points): 22 s on 4 vCPUs (AMD EPYC)."]}}